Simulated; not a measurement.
{"formula": "Hg5In2Se8", "space_group": "I-4m2", "property": "relaxed structure and formation energy", "method": {"name": "r²SCAN+rVV10", "program": "dft"}, "notes": ["A learned potential took the relaxation's first steps, and DFT finished it. No distortion of lower symmetry was looked for, except any that an order of spins or orbitals brings, so the crystal may be unstable against one.", "The values with spin–orbit coupling rest on a further run, with no atom moved. All the others leave it out.", "The hull is built from a list of measured and predicted phases of these elements, in the same method. Most of those were relaxed by a learned potential and then loosely by DFT, which in a few left the potential's cell as it was.", "A label such as Hg1 counts that element's sites, in the structure's order.", "The formation energy is relative to solid Hg, fcc In and trigonal Se.", "Our list of phases has no other structure of this formula, so none was compared."], "caution": "Some of these results are doubtful; see the notes after them.", "values": {"formation_energy_eV_per_atom": -0.394, "energy_above_hull_meV_per_atom": 9, "cohesive_energy_eV_per_atom": 2.44, "band_gap_eV": 0.37, "gap_is_direct": false, "least_direct_gap_eV": 0.4, "density_g_per_cm3": 7.24, "volume_Å3_per_atom": 28.51, "magnetic_order": "none", "formation_energy_with_spin_orbit_eV_per_atom": -0.403, "band_gap_with_spin_orbit_eV": 0.29, "least_direct_gap_with_spin_orbit_eV": 0.29, "dimensions_of_bonding": 3, "is_polar": false, "nearest_neighbours_Å": {"Hg–Se": 2.6, "In–Se": 2.61}, "neighbours": {"Hg1": "4 Se at 2.66 Å [HgSe₄ tetrahedron]", "Hg2": "4 Se (2 at 2.60 and 2 at 2.76 Å) [HgSe₄, with angles of 95, 106 and 133°]", "In": "4 Se (2 at 2.61 and 2 at 2.62 Å) [InSe₄ tetrahedron, angles 106 to 123°]", "Se1": "2 Hg at 2.60 Å and 1 In at 2.61 Å", "Se2": "1 In at 2.62 Å and 3 Hg (1 at 2.66 and 2 at 2.76 Å)"}, "shortest_distances_of_other_pairs_Å": {"Hg–Hg": 3.75}, "lowest_mixture_of_other_formulas": [{"formula": "HgSe", "space_group": "P3_221", "share_of_atoms": 0.533, "formation_energy_eV_per_atom": -0.254, "structure_is_from": "the Materials Project"}, {"formula": "HgIn2Se4", "space_group": "I-4", "share_of_atoms": 0.467, "formation_energy_eV_per_atom": -0.576, "structure_is_from": "the Materials Project"}], "energy_above_that_mixture_meV_per_atom": 9}, "measured": ["Measured on Hg5In2Se8 (cubic, F-43m): density 7.3918 g/cm³ (calculated from lattice parameters).", "Measured on Hg5In2Se8 (cubic): density 7.3918 g/cm³ (from X-ray lattice parameters)."], "structure": {"cell": {"a": 8.496, "c": 11.847}, "sites": [["Hg", "2a", 0, 0, 0], ["Hg", "8h", 0.2209, 0.7209, 0.25], ["In", "4f", 0, 0.5, -0.0029], ["Se", "8i", 0.2305, 0, 0.6021], ["Se", "8i", 0.2513, 0, 0.1334]], "relaxed_in": "r²SCAN+rVV10", "before_relaxation": {"source": "a calculated one, made by putting other elements into a structure from the Materials Project or the Crystallography Open Database and relaxing it with the learned potential PET-OMat", "space_group": "I-4m2", "cell": {"a": 8.704, "c": 12.134}, "sites": [["Hg", "2a", 0, 0, 0], ["Hg", "8h", 0.228, 0.728, 0.25], ["In", "4f", 0, 0.5, 0.0036], ["Se", "8i", 0.234, 0, 0.6075], ["Se", "8i", 0.2545, 0, 0.1286]]}}, "notes_on_the_results": {"notes": ["With a gap as narrow as this crystal's, r²SCAN+rVV10 can put the wrong valley lowest, as it does in Ge.", "Through its 4 Se, Hg1 shares corners with 8 Hg (Hg–Se–Hg 103°) and 4 In. Through its 4 Se, Hg2 shares corners with 6 Hg (Hg–Se–Hg 92 to 119°) and 4 In. Through its 4 Se, In shares corners with 10 Hg.", "The HgSe in the mixture lies 24 meV per atom below its usual form, which is in space group F-43m (COD 9000047).", "No moments survive from a start with parallel spins.", "The band gap is indirect, from a point near k = (0.22, 0, 0) to Γ. At their nearest, the two edges' k-points lie 0.16 Å⁻¹ apart. The least direct gap lies at Γ. Here k is in the reciprocal axes of the conventional cell.", "Spin–orbit coupling changes the gap by at most a third, and on average narrows the direct gaps by under a third of the least one, so the bands are taken not to be inverted by it.", "In r²SCAN+rVV10, a gap as narrow as this crystal's is often half the real one, or less."], "on_the_method": {"known_error": "On compounds with a large volume per atom in our tests, it missed measured formation enthalpies by 0.06 eV per atom and volumes by 1.7% on average. Its competing phases and elements may have used any of our builds. Put on one zero, their energies agreed within 0.13 meV per atom in nine of ten, but about one magnetic run in fifty ended in another state."}}, "run_times": {"relaxation_and_ground_state": ["The learned potential PET-MAD, first guess at the structure, which DFT may not use (15 atoms): 9 s on 4 vCPUs (AMD EPYC).", "r²SCAN+rVV10 single point, 4 runs (15 atoms): from 19 s (3×3×3 k-mesh) to 45 s (5×5×5 k-mesh) on 4 vCPUs (Intel Xeon), summing to 2.4 min.", "r²SCAN+rVV10 relaxation (15 atoms, 75 k-points, 6 steps): 10 s on 16 vCPUs (AMD EPYC).", "r²SCAN+rVV10 single point with band energies, 2 runs (15 atoms, 75 k-points): 16 s (bands at 15 k-points) and 32 s (bands at 59 k-points) on 16 vCPUs (Intel Xeon).", "r²SCAN+rVV10 single point with band energies (15 atoms, 75 k-points, bands at 10 k-points): 42 s on 4 vCPUs (Intel Xeon).", "r²SCAN+rVV10+SOC single point with band energies, 2 runs (15 atoms, 3×3×3 k-mesh): 12 s (with a search for the band edges over many further k-points) and 13 s (bands at 10 k-points) on 16 vCPUs (AMD EPYC).", "Together these used 35 vCPU-minutes."]}}